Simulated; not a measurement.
{"formula": "In2AlSb3", "space_group": "I-4m2", "property": "point defect", "of": {"defect": "Sb on Al's site"}, "method": {"name": "DD-RSH-CAM supercell at one k-point, with the atoms held where r²SCAN+rVV10 left them after a search in PBEsol, and corrected for its size", "program": "Our DFT code for the hybrid's energies, with VASP 6.6.1 for the search and the defect's orbitals, our DFT code for the band gap and the permittivities, our DFT code for the step to the valence-band top, and pydefect 0.10.1 for the correction", "known_error": "This sort of defect wasn't checked systematically, but donors' levels deeper than 0.1 eV were 0.4 eV from measured ones on average, and anion vacancies' 0.2 eV. Any check of this hybrid's levels against measurement, here or in the notes, used r²SCAN's step from the supercell's highest filled level to the valence-band top. None was repeated with the hybrid's own step, which is used here. That step is calculated in our DFT code. Those checks against measurement, and any on this hybrid's levels in the notes, took its energies from VASP, and weren't repeated with our DFT code's, which are used here."}, "notes": ["Charges from +2 to −4 were calculated, in a supercell of 54 atoms whose images lie 13.6 Å apart. There, at one mean-value k-point, away from Γ, VASP relaxed 23 defect structures with PBEsol, and then, with r²SCAN+rVV10, the best at each charge that the defect held. A relaxation stops, often at its first step in the second functional, once it is predicted to gain under 4 meV more in the first or 8 meV in the second, and that gain is counted. One that runs out of steps may have up to 50 meV left. The size correction (after Kumagai and Oba) uses a static permittivity of 14.4 to 14.7 by axis.", "Only the nearest neighbours are listed, so longer bonds may be left out.", "The remaining notes are on the crystal's structure and ground state.", "Without spin–orbit coupling, a narrow gap in r²SCAN+rVV10 of a compound of Sb, Te, Hg or Tl can be too wide as well as too narrow.", "With spin–orbit coupling a gap in r²SCAN+rVV10 is usually too narrow, so it needn't be nearer the real one than the gap without."], "caution": "Some of these results are doubtful; see the notes after them.", "values": {"host_band_gap_eV": 1.03, "stable_charges": [2, 1, 0], "transition_levels": [{"charges": "+2/+1", "above_valence_band_eV": 0.25, "below_conduction_band_eV": 0.78}, {"charges": "+1/0", "above_valence_band_eV": 0.6, "below_conduction_band_eV": 0.43}]}, "structure": {"cell": {"a": 4.519, "c": 19.214}, "sites": [["In", "4e", 0, 0, 0.3365], ["Al", "2a", 0, 0, 0], ["Sb", "2c", 0, 0.5, 0.25], ["Sb", "4f", 0, 0.5, 0.5762]], "relaxed_in": "r²SCAN+rVV10", "starting_structure": "a calculated one, made by putting other elements into a structure from the Materials Project or the Crystallography Open Database and relaxing it with the learned potential PET-OMat"}, "ground_state": {"method": "r²SCAN+rVV10", "program": "our DFT code", "energy_above_hull_meV_per_atom": 8, "magnetic_order": "none"}, "notes_on_the_results": {"notes": ["VASP then ran DD-RSH-CAM on four of the defect's structures and on the perfect cell, with the atoms held. Those are the states that were stable in r²SCAN or might become so, and the hybrid hasn't tested any other charge. The valence-band top is the perfect cell's highest level, moved by DD-RSH-CAM's own step from its k-point to the true top, and the gap of 1.0 eV is DD-RSH-CAM's by our DFT code. These values leave out spin–orbit coupling, which narrows the ground state's gap by 0.21 eV. The step from the perfect cell's highest filled level to the valence-band top is 0.20 eV, by two DD-RSH-CAM runs in our DFT code on r²SCAN+rVV10's structures: the perfect supercell at its one k-point, and the crystal's own cell on a k-mesh. Having only one k-point shifts that level, usually downwards through the exact exchange, and counting the step from it cancels that error. DD-RSH-CAM's share of exact exchange falls from 100% at short range to 8% at long range, which is the inverse of the crystal's electronic permittivity, and is half way between at 0.4 Å. Our DFT code then ran each of VASP's DD-RSH-CAM supercells again, with its own PAW files, starting from VASP's spins, and sought no other spin. The hybrid's energies and forces, the potentials for its size corrections and the perfect cell's levels are all our DFT code's. VASP's runs give only the shapes and heights of the defect's orbitals, which decide whether a state counts, and the atoms' shares of the spin.", "As the Fermi level rises through the gap, the defect's charge goes from +2 to +1, then 0. (+2/+1) lies 0.25 eV above the valence-band top and 0.78 eV below the conduction-band bottom. (+1/0) lies 0.60 eV above the valence-band top and 0.43 eV below the conduction-band bottom. No negative state was found to be stable in the gap (though the crossing (0/−1) lies only 0.19 eV inside the conduction band).", "Counting from the valence-band top, the study from r²SCAN+rVV10's energies, in HSE06's gap of 0.9 eV, has (+2/+1) at 0.15 eV; (+1/0) at 0.55 eV. That puts (+2/+1) 0.78 eV and (+1/0) 0.39 eV below HSE06's conduction-band bottom.", "At a charge of +2, it has 4 Sb at 2.87 Å, where Al had 4 Sb at 2.69 Å. At a charge of +1, with one unpaired electron and 82% of the atoms' spin on five Sb, it has 4 Sb at 2.89 to 2.92 Å, where Al had 4 Sb at 2.69 Å. At a charge of 0, it has 4 Sb at 2.90 to 2.96 Å, where Al had 4 Sb at 2.69 Å.", "That near the valence-band top, and at so high a charge, (+2/+1) may not lie in the gap at all, given the error of the correction for the cell's size."]}, "run_times": {"this_property": ["Our DFT code, r²SCAN DFPT permittivity and Born charges with their ground state (6 atoms, 243 k-points, further k-points of its own for the field's response): 36 s on 16 vCPUs (AMD EPYC).", "Our DFT code, RPA@r²SCAN dielectric matrix at one q-point with its ground state (6 atoms, 9 k-points, 818 empty bands, 150 eV screening cutoff): 41 s on 16 vCPUs (AMD EPYC).", "Our DFT code, DD-RSH-CAM single point (6 atoms, 72 k-points): 29 s on 16 vCPUs (AMD EPYC).", "Our DFT code, r²SCAN single point, 2 runs (6 atoms): 7 s (75 k-points) and 12 s (243 k-points) on 4 vCPUs (AMD EPYC).", "Our DFT code, r²SCAN single point with band energies, 3 runs (6 atoms, 147 k-points): from 7 s (bands at 4 k-points) to 18 s (bands at 65 k-points) on 4 vCPUs (AMD EPYC), summing to 33 s.", "Our DFT code, HSE06 single point (6 atoms, 72 k-points): 26 s on 16 vCPUs (AMD EPYC).", "Our DFT code, r²SCAN DFPT Γ-point phonons, permittivity and Born charges with their ground state (6 atoms, 243 k-points, further k-points of its own for the field's response): 49 s on 16 vCPUs (AMD EPYC).", "pydefect, finite-size charge corrections, 36 runs: 2 to 4 s each on 4 vCPUs, summing to 82 s.", "Our DFT code, DD-RSH-CAM single point of the perfect supercell for the step to the valence-band top (54 atoms, 1 k-point): 20 s on 16 vCPUs (Intel Xeon).", "Our DFT code, DD-RSH-CAM single point with band edges for the step to the valence-band top (6 atoms, 108 k-points): 13 s on 16 vCPUs (Intel Xeon).", "Our DFT code, DD-RSH-CAM single point of a supercell, 5 runs (54 atoms, 1 k-point): from 2.1 min to 13 min (spin-polarised) on 4 vCPUs (Intel Xeon), summing to 26 min.", "Its runs, timed or not, include those on the perfect crystal, and the semilocal search for the defect's structures."]}}